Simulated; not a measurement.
{"formula": "Cs2PuI2Cl4", "space_group": "I4/mmm", "property": "magnetic ground state among collinear orders", "method": {"name": "r²SCAN+rVV10", "program": "dft", "known_error": "On compounds of Ce, Yb and the actinides in our tests, it told rightly whether a magnet has a net moment or is an antiferromagnet in 29 of 41, and gave moments to 30 of 43 that have no magnetic order."}, "notes": ["The moments are spins alone, and a site's is that within a sphere whose radius is about 0.4 of its atom's shortest bond.", "The values with spin–orbit coupling rest on a further run, with no atom moved and the spins started along c. All the others leave it out. A small change in an actinide's spin doesn't show that the coupling matters little.", "A partly filled 5f shell has several states in r²SCAN, and a calculation can end in one that is up to 0.1 eV per atom above the lowest, with another gap and another ranking of the magnetic orders.", "The moments on plutonium are the spins alone, without the orbital moment, which opposes the spin and is usually as large or larger. The real moments on plutonium, and their order, may be quite different, or they may vanish.", "r²SCAN puts the filled 5f levels of plutonium too high and the empty ones too low, so the real gap may be much wider than r²SCAN's, as it was by 1.5 to 2 eV in our tests of three dioxides.", "With spin–orbit coupling a gap in r²SCAN+rVV10 is usually too narrow, so it needn't be nearer the real one than the gap without."], "caution": "Some of these results are doubtful; see the notes after them.", "structure": {"cell": {"a": 7.913, "c": 10.557}, "sites": [["Cs", "4d", 0, 0.5, 0.25], ["Pu", "2a", 0, 0, 0], ["I", "4e", 0, 0, 0.2817], ["Cl", "8h", 0.2312, 0.2312, 0]], "relaxed_in": "r²SCAN+rVV10", "starting_structure": "a calculated one from the Alexandria database"}, "values": {"magnetic_order": "antiferromagnetic", "kind_of_order_is_decided_in_this_method": true, "net_moment_μB_per_formula_unit": 0.0, "site_moments_μB": {"Pu": [4.14, -4.14], "I": [0.08, -0.08], "Cl": [0.05, -0.05]}, "with_spin_orbit": {"sizes_of_spin_moments_μB": {"Pu": 3.94}}, "without_it_on_the_same_k_points": {"sizes_of_spin_moments_μB": {"Pu": 4.14}}, "list_of_orders": [{"order": "the ground state's order (spins opposed in all of the Pu–Pu pairs at 7.69 Å)", "energy_meV_per_magnetic_atom": -6.8}, {"order": "spins opposed in half of the Pu–Pu pairs at 7.69 Å", "energy_meV_per_magnetic_atom": -3.3}, {"order": "parallel spins", "energy_meV_per_magnetic_atom": 0}]}, "ground_state": {"method": "r²SCAN+rVV10", "program": "dft", "energy_above_hull_meV_per_atom": 45}, "notes_on_the_results": {"notes": ["By their coarse meshes of k-points, the list's energies can be several meV off.", "Spins are opposed in all of the Pu–Pu pairs at 7.69 Å and in none at 7.91 Å. The spins form alternating (001) layers, 5.3 Å apart. With its spins parallel, the net moment is 4.00 μB per formula unit, which counts the spin outside the spheres too.", "This is the lowest state found from three collinear starts. The list's distances and energies, per Pu, are from rougher runs with fewer k-points, on the structure relaxed from parallel spins. With the full k-points, and relaxed only where that promised a gain, this state lies 6.7 meV per Pu below parallel spins. Relaxing this order promised next to no gain, so its structure is the one to which the parallel start relaxed."]}}